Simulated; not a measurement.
{"formula": "Al2CS", "space_group": "I-42d", "property": "point defect", "of": {"defect": "C vacancy"}, "method": {"name": "DD-RSH-CAM supercell at one k-point, with the atoms held where r²SCAN left them after a search in PBEsol, and corrected for its size", "program": "VASP 6.6.1, with our DFT code for the band gap and the permittivities, and pydefect 0.10.1 for the correction", "known_error": "Seven anion vacancies' levels were 0.2 eV from measured ones on average."}, "notes": ["Charges from +4 to −2 were calculated, in a supercell of 64 atoms whose images lie 10.0 Å apart. There, at one mean-value k-point, away from Γ, VASP relaxed 18 defect structures with PBEsol, and then, with r²SCAN, the best at each charge that the defect held. A relaxation stops, often at its first step in the second functional, once it is predicted to gain under 4 meV more in the first or 8 meV in the second, and that gain is counted. One that runs out of steps may have up to 50 meV left. The size correction (after Kumagai and Oba) uses a static permittivity of 8.9 to 10.4 by axis.", "The remaining notes are on the crystal's structure and ground state.", "The gap in r²SCAN is typically 20 to 30% too narrow, by our tests."], "caution": "Some of these results are doubtful; see the notes after them.", "values": {"host_band_gap_eV": 2.91, "stable_charges": [2, 1, 0], "further_charges_may_be_stable": true, "transition_levels": [{"charges": "+2/+1", "above_valence_band_eV": 1.84, "below_conduction_band_eV": 1.07}, {"charges": "+1/0", "above_valence_band_eV": 2.06, "below_conduction_band_eV": 0.85}]}, "structure": {"cell": {"a": 5.015, "c": 9.68}, "sites": [["Al", "8d", 0.1762, 0.25, 0.125], ["C", "4a", 0, 0, 0], ["S", "4b", 0, 0, 0.5]], "relaxed_in": "r²SCAN", "starting_structure": "a calculated one from the Open Quantum Materials Database"}, "ground_state": {"method": "r²SCAN", "program": "our DFT code", "energy_above_hull_meV_per_atom": 0, "magnetic_order": "none"}, "notes_on_the_results": {"notes": ["VASP then ran DD-RSH-CAM on five of the defect's structures and on the perfect cell, with the atoms held. Those are the states that were stable in r²SCAN or might become so, and the hybrid hasn't tested any other charge. The valence-band top is the perfect cell's highest level, moved by r²SCAN's step from its k-point to the true top, and the gap of 2.9 eV is DD-RSH-CAM's by our DFT code. DD-RSH-CAM's share of exact exchange falls from 100% at short range to 17% at long range, which is the inverse of the crystal's electronic permittivity, and is half way between at 0.4 Å.", "As the Fermi level rises through the gap, the defect's charge goes from +2 to +1, then 0. (+2/+1) lies 1.84 eV above the valence-band top and 1.07 eV below the conduction-band bottom. (+1/0) lies 2.06 eV above the valence-band top and 0.85 eV below the conduction-band bottom. No negative state was found to be stable in the gap (though the crossing (0/−1) lies only 0.29 eV inside the conduction band).", "Counting from the valence-band top, the study from r²SCAN's energies, in HSE06's gap of 2.5 eV, has (+2/+1) at 1.64 eV; (+1/0) at 2.00 eV. That puts (+2/+1) 0.89 eV and (+1/0) 0.52 eV below HSE06's conduction-band bottom.", "At a charge of +2, its 4 nearest Al (at first 1.95 Å away) move about 0.2 Å outwards. At a charge of +1, with one unpaired electron and 70% of the atoms' spin on four Al and four C, its 4 nearest Al (at first 1.95 Å away) move about 0.1 Å outwards. At a charge of 0, its 4 nearest Al (at first 1.95 Å away) move about 0.05 Å outwards.", "The study in r²SCAN has these doubts, which the hybrid hasn't tested. With the Fermi level at the valence-band top, S on C's site and a distant vacancy of S together cost 2.7 eV less, so there this vacancy may turn into such a pair.", "The charge +1 is stable by only 0.11 eV, which is within this method's error, so it may not be stable at all."]}, "run_times": {"this_property": ["Our DFT code, r²SCAN DFPT permittivity and Born charges with their ground state (8 atoms, 128 k-points, further k-points of its own for the field's response): 10 s on 4 vCPUs (Intel Xeon 6975P-C).", "Our DFT code, RPA@r²SCAN dielectric matrix at one q-point with its ground state (8 atoms, 9 k-points, 1,092 empty bands, 150 eV screening cutoff): 9 s on 16 vCPUs (AMD EPYC).", "Our DFT code, DD-RSH-CAM single point (8 atoms, 75 k-points): 6 s on 16 vCPUs (AMD EPYC).", "Our DFT code, DD-RSH-CAM's screened stand-in single point with band energies (8 atoms, 75 k-points, bands at 2 k-points): 21 s on 16 vCPUs (Intel Xeon).", "Our DFT code, r²SCAN single point (8 atoms, 75 k-points): 3 s on 4 vCPUs (AMD EPYC 9R45).", "Our DFT code, HSE06 single point with band energies (8 atoms, 75 k-points, bands at 2 k-points): 16 s on 16 vCPUs (Intel Xeon).", "Our DFT code, r²SCAN single point with band energies (8 atoms, 147 k-points, bands at 4 k-points): 3 s on 4 vCPUs (AMD EPYC 9R45).", "Our DFT code, r²SCAN DFPT Γ-point phonons, permittivity and Born charges with their ground state (8 atoms, 128 k-points, further k-points of its own for the field's response): 12 s on 16 vCPUs (Intel Xeon).", "pydefect, finite-size charge corrections, 25 runs: 2 to 3 s each on 4 vCPUs, summing to 55 s.", "Its runs, timed or not, include those on the perfect crystal, and the semilocal search for the defect's structures."]}}